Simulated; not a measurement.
{"formula": "TiFe2Pd8", "space_group": "C2/m", "property": "magnetic ground state among collinear orders", "method": {"name": "r²SCAN", "program": "dft", "known_error": "On metals of V to Ni other than oxides and halides in our tests, it told rightly whether a magnet has a net moment or is an antiferromagnet in 82 of 96, made strong magnets' net moments 14% too large on average, and gave moments to 13 of 22 that have no magnetic order. Its competing phases and elements may have used any of our builds. Put on one zero, their energies agreed within 0.13 meV per atom in nine of ten, but about one magnetic run in fifty ended in another state."}, "notes": ["The moments are spins alone, and a site's is that within a sphere whose radius is about 0.4 of its atom's shortest bond.", "A label such as Pd1 counts that element's sites, in the structure's order.", "Moments that are too large can reverse the polarisation's sign, as they do in iron.", "r²SCAN puts the magnetic metals Cr, Fe and Co too low in energy beside many of their compounds, so one that has been made can seem unstable, most of all where that element is among its competing phases.", "In our tests r²SCAN made most magnetic metals' net moments too large, a few by over half. A weak moment can be several times too large, and even a large one may not be real."], "caution": "Some of these results are doubtful; see the notes after them.", "values": {"magnetic_order": "ferromagnetic", "kind_of_order_is_decided_in_this_method": true, "net_moment_μB_per_formula_unit": 7.36, "magnetisation_T": 0.54, "site_moments_μB": {"Ti": -0.41, "Fe": 3.45, "Pd1": 0.21, "Pd2": 0.19, "Pd3": 0.16, "Pd4": 0.12}, "spin_polarisation_at_fermi_level_percent": -25, "list_of_orders": [{"order": "parallel spins", "energy_meV_per_magnetic_atom": 0}, {"order": "spins opposed in none of the Fe–Fe pairs at 2.95 Å, none at 4.61 Å and half at 5.83 Å", "energy_meV_per_magnetic_atom": 16.5}, {"order": "spins opposed in none of the Fe–Fe pairs at 2.95 Å, none at 4.61 Å and all at 5.83 Å", "energy_meV_per_magnetic_atom": 34}, {"order": "spins opposed in none of the Fe–Fe pairs at 2.95 Å, all at 4.61 Å and none at 5.83 Å", "energy_meV_per_magnetic_atom": 58}, {"order": "spins opposed in all of the Fe–Fe pairs at 2.95 Å, none at 4.61 Å and none at 5.83 Å", "energy_meV_per_magnetic_atom": 75}]}, "structure": {"cell": {"a": 13.747, "b": 3.946, "c": 6.174, "beta": 107.3}, "sites": [["Ti", "2a", 0, 0, 0], ["Fe", "4i", 0.2779, 0, 0.3511], ["Pd", "4i", 0.1014, 0, 0.4562], ["Pd", "4i", 0.18, 0, 0.9191], ["Pd", "4i", 0.3572, 0, 0.8048], ["Pd", "4i", 0.4569, 0, 0.2683]], "relaxed_in": "r²SCAN", "starting_structure": "a calculated one from the Alexandria database"}, "ground_state": {"method": "r²SCAN", "program": "dft", "energy_above_hull_meV_per_atom": 36}, "notes_on_the_results": {"notes": ["By their coarse meshes of k-points, the list's energies can be several meV off.", "The polarisation is averaged over about 0.1 eV, and is negative since it favours the minority spin.", "The opposed moments on Ti are too small to count in the order's name, and over 0.5 μB they would make it ferrimagnetic.", "This is the lowest state found from 15 collinear starts. The list's distances and energies, per Fe, are from rougher runs with fewer k-points, on the structure relaxed from parallel spins. With the two compared states relaxed and with the full k-points, the best other state of short period (spins opposed in none of the pairs at 2.95 Å, none at 4.61 Å and all at 5.83 Å) lies 32 meV per Fe higher. An order that turns over less often, as with two layers up and two down, or unevenly, as with one spin in four, lies closer to parallel spins, at +15.7 meV per Fe with the full k-points, but isn't counted as the best other state. The list leaves out further states, from +86 up."]}}